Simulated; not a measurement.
{"formula": "CrPd12Sn3", "space_group": "P4/mmm", "property": "magnetic ground state among collinear orders", "method": {"name": "r²SCAN", "program": "dft", "known_error": "On metals of V to Ni other than oxides and halides in our tests, it told rightly whether a magnet has a net moment or is an antiferromagnet in 82 of 96, made strong magnets' net moments 14% too large on average, and gave moments to 13 of 22 that have no magnetic order. Its competing phases and elements may have used any of our builds. Put on one zero, their energies agreed within 0.13 meV per atom in nine of ten, but about one magnetic run in fifty ended in another state."}, "notes": ["The moments are spins alone, and a site's is that within a sphere whose radius is about 0.4 of its atom's shortest bond.", "The values with spin–orbit coupling rest on a further run, with no atom moved and the spins started along c. All the others leave it out.", "r²SCAN puts the magnetic metals Cr, Fe and Co too low in energy beside many of their compounds, so one that has been made can seem unstable, most of all where that element is among its competing phases.", "Plain r²SCAN's moments in the antiferromagnetic metals that we tested were about right where the measured ones are large, but 1 to 2 μB too high where those are about 2 μB or less. Plain r²SCAN also gives moments, small or large, to many metals that have no magnetic order."], "caution": "Some of these results are doubtful; see the notes after them.", "values": {"magnetic_order": "antiferromagnetic", "kind_of_order_is_decided_in_this_method": true, "net_moment_μB_per_formula_unit": 0.0, "site_moments_μB": {"Cr": [3.37, -3.37]}, "with_spin_orbit": {"sizes_of_spin_moments_μB": {"Cr": 3.36}}, "without_it_on_the_same_k_points": {"sizes_of_spin_moments_μB": {"Cr": 3.36}}, "list_of_orders": [{"order": "the ground state's order (spins opposed in all of the Cr–Cr pairs at 3.99 Å and all at 15.81 Å)", "energy_meV_per_magnetic_atom": -45}, {"order": "spins opposed in all of the Cr–Cr pairs at 3.99 Å and none at 15.81 Å", "energy_meV_per_magnetic_atom": -38}, {"order": "parallel spins", "energy_meV_per_magnetic_atom": 0}, {"order": "spins opposed in none of the Cr–Cr pairs at 3.99 Å and all at 15.81 Å", "energy_meV_per_magnetic_atom": 3.8}]}, "structure": {"cell": {"a": 3.989, "c": 15.805}, "sites": [["Cr", "1a", 0, 0, 0], ["Pd", "1c", 0.5, 0.5, 0], ["Pd", "1d", 0.5, 0.5, 0.5], ["Pd", "2h", 0.5, 0.5, 0.2464], ["Pd", "4i", 0, 0.5, 0.1202], ["Pd", "4i", 0, 0.5, 0.3729], ["Sn", "1b", 0, 0, 0.5], ["Sn", "2g", 0, 0, 0.2462]], "relaxed_in": "r²SCAN", "starting_structure": "a calculated one from the Alexandria database"}, "ground_state": {"method": "r²SCAN", "program": "dft", "energy_above_hull_meV_per_atom": 15}, "notes_on_the_results": {"notes": ["By their coarse meshes of k-points, the list's energies can be several meV off.", "Spins are opposed in all of the Cr–Cr pairs at 3.99 Å and in none at 5.64 Å. The spins form alternating (111) layers, 2.8 Å apart.", "This is the lowest state found from six collinear starts. The list's distances and energies, per Cr, are from rougher runs with fewer k-points, on the structure relaxed from parallel spins. With the two compared states relaxed and with the full k-points, this state lies 45 meV per Cr below parallel spins. The list leaves out further states, from +10.7 up."]}}